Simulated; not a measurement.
{"formula": "Ti2MnRh3", "space_group": "Cmmm", "property": "magnetic moments under pressure", "method": {"name": "r²SCAN, from cells of slightly less and more volume with the shape and atoms relaxed, at 0 K", "program": "dft", "known_error": "In our tests of r²SCAN on three strongly magnetic metals, the net moment's fall with pressure was within 12% of the measured one in two of them, but three times too small in YFe₂, and in 29 crystals whose d ln m/d ln V was 1 or more, another meta-GGA found no magnetic order in half, and typically differed by a factor of two in the rest."}, "notes": ["The remaining notes are on the crystal's structure and ground state.", "r²SCAN can give a metal moments that are too large, or that the real one lacks, and can choose the wrong order."], "structure": {"cell": {"a": 4.222, "b": 12.599, "c": 3.261}, "sites": [["Ti", "4i", 0, 0.3378, 0], ["Mn", "2a", 0, 0, 0], ["Rh", "2c", 0.5, 0, 0.5], ["Rh", "4j", 0, 0.1701, 0.5]], "relaxed_in": "r²SCAN", "starting_structure": "a calculated one from the Alexandria database"}, "values": {"log_moment_slope_with_log_volume": 0.53, "hydrostatic_bulk_modulus_GPa": 196}, "ground_state": {"method": "r²SCAN", "program": "dft", "energy_above_hull_meV_per_atom": 12, "magnetic_order": "ferromagnetic"}, "notes_on_the_results": {"notes": ["With 2% less and more volume (steps of 0.02 in ln V), and the shape and atoms relaxed, in the same magnetic order, the pressure changes by +4.10 and −3.73 GPa, which is a bulk modulus of 196 GPa. Each 1% of volume changes a by 0.40%, b by 0.38% and c by 0.22%.", "The integral of the spin density's size, which is 0.89 μB per atom, changes by −1.06% when squeezed and by +1.04% when stretched, so d ln m/d ln V is 0.53. The net moment changes by −0.044 and +0.045 μB per formula unit."]}, "run_times": {"this_property": ["r²SCAN relaxation in a fixed cell, 6 runs (6 atoms, 960 k-points, spin-polarised): from 15 s (1 step) to 21 s (4 steps) on 16 vCPUs (AMD EPYC), summing to 1.8 min."]}}